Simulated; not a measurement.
{"formula": "AgIn3Sn", "space_group": "Fmmm", "property": "electric field gradients and quadrupole couplings", "method": {"name": "r²SCAN", "program": "dft", "known_error": "In our tests on 74 crystals, 83 quadrupole couplings of various elements lay typically 10% from the measured ones, and within 25% four times in five, though small ones can be far off."}, "notes": ["The gradients are for atoms at rest. Vzz is the tensor's principal value of largest size. A coupling is the size of eQVzz/h, for the isotope's tabulated quadrupole moment Q (Stone, IAEA, INDC(NDS)-0833, 2021). A site's number counts its element's sites in the structure's order.", "Spin–orbit coupling is left out, which can move the gradients at and beside In and Sn. In our tests it moved some heavy elements' by next to nothing, and Bi's in Bi₂Se₃ by over half.", "The remaining notes are on the crystal's structure and ground state.", "r²SCAN puts grey tin, the reference for Sn, about 0.1 eV per atom too far below white tin, the metal (against the real difference in Mehl et al., arXiv:2010.07168). So a metal's formation energy can be about 0.1 eV too high for each Sn atom, as our fit to measured intermetallics also finds, with a wide scatter. That changes its energy above the hull only where elemental Sn is a competing phase."], "caution": "Some of these results are doubtful; see the notes after them.", "structure": {"cell": {"a": 6.327, "b": 9.389, "c": 17.12}, "sites": [["Ag", "8f", 0.25, 0.25, 0.25], ["In", "8i", 0, 0, 0.2205], ["In", "16m", 0, 0.2392, 0.4005], ["Sn", "8g", 0.2416, 0, 0]], "relaxed_in": "r²SCAN", "starting_structure": "a calculated one from the Alexandria database"}, "values": {"sites": {"Ag": {"Vzz_1e21_V_per_m2": -2.59, "asymmetry": 0.62}, "In1": {"Vzz_1e21_V_per_m2": 14.9, "asymmetry": 0.63, "Vzz_axis": "along c", "isotope": "115In", "quadrupole_coupling_size_MHz": 279, "highest_NQR_line_MHz": 44.9}, "In2": {"Vzz_1e21_V_per_m2": 5.43, "asymmetry": 0.02, "Vzz_axis": "at 66° to its shortest bond (to Ag)", "isotope": "115In", "quadrupole_coupling_size_MHz": 101, "highest_NQR_line_MHz": 16.9}, "Sn": {"Vzz_1e21_V_per_m2": null}}}, "ground_state": {"method": "r²SCAN", "program": "dft", "energy_above_hull_meV_per_atom": 120, "magnetic_order": "none"}, "notes_on_the_results": {"notes": ["In 10²¹ V/m², Vzz comes out as +0.4 (asymmetry 0.23) at Sn. That isn't given as a value, since it changes much with the k-points.", "By Löwdin's projections, In1's p orbital along the axis of Vzz holds 0.50 electrons, and the two across it 0.76 each on average; In2's p orbital along the axis of Vzz holds 0.56 electrons, and the two across it 0.65 each on average. These counts move charge from anions to cations, so they compare only between sites with like neighbours, and to about 0.03 electron. In our tests such counts followed large changes of a gradient, but not always those of about 10%.", "At Ag, a coarser mesh of k-points may change the gradient by up to a quarter, or by 0.04 × 10²¹ V/m² where it is small."]}, "run_times": {"this_property": ["r²SCAN single point with electric field gradients, 2 runs (10 atoms): 26 s (768 k-points) and 30 s (1,620 k-points) on 16 vCPUs (Intel Xeon).", "r²SCAN single point (10 atoms, 351 k-points): 37 s on 4 vCPUs (Intel Xeon).", "Together these used 17 vCPU-minutes."]}}